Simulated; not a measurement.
{"formula": "Cu6Au5Si", "space_group": "Immm", "property": "Bader charges", "method": {"name": "r²SCAN, with Bader's analysis of the density", "program": "our DFT code", "known_error": "In our tests on over 100 crystals, our DFT code's and VASP's mean charges of an element differed by 0.01 e in the median, and by about 0.3 e at most, in perchlorates, where our DFT code's match a calculation with all the electrons."}, "notes": ["Sites are numbered by element in the order of the structure's list, and are given only where an element's atoms differ by 0.05 e or more.", "A Bader charge is not an oxidation state: in a salt it's usually smaller, and in an alloy it also counts how the atoms share the space.", "Our own script averages the atoms' charges, and gives any maximum of the density on a bond between two like atoms of a non-metal or metalloid to those atoms.", "Electrons between the atoms, as in an electride, count as an atom's unless the density has a maximum there.", "The values leave out spin–orbit coupling."], "values": {"mean_charges_e": {"Cu": 0.27, "Au": -0.36, "Si": 0.17}, "charges_of_unlike_sites_e": {"Au1": -0.38, "Au2": -0.32, "Au3": -0.39}, "mean_basin_volumes_Å3": {"Cu": 11.0, "Au": 18.2, "Si": 13.3}}, "structure": {"cell": {"a": 4.305, "b": 6.145, "c": 12.867}, "sites": [["Cu", "4g", 0, 0.2921, 0], ["Cu", "8l", 0, 0.2239, 0.3471], ["Au", "2b", 0, 0.5, 0.5], ["Au", "4i", 0, 0, 0.1589], ["Au", "4j", 0.5, 0, 0.3106], ["Si", "2c", 0.5, 0.5, 0]], "relaxed_in": "r²SCAN", "starting_structure": "a calculated one from the Alexandria database"}, "ground_state": {"method": "r²SCAN", "program": "our DFT code", "energy_above_hull_meV_per_atom": 34, "magnetic_order": "none"}, "run_times": {"this_property": ["Our DFT code, r²SCAN single point with Bader charges (12 atoms, 540 k-points): 28 s on 16 vCPUs (AMD EPYC)."]}}